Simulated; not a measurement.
{"material": "amorphous Al₇₁B₂₉ oxynitride with 23% N", "family": "silicate glasses and oxynitrides", "design": {"base": "Al", "second": "B", "second_percent": 29, "third": null, "third_percent": 0, "fourth": null, "fourth_percent": 0, "nitrogen": 23}, "nominal_atomic_percent": {"Al": 30.27, "B": 12.37, "N": 13.19, "O": 44.17}, "method": "One cell of this glass, which learned potentials quenched from the melt and DFT then relaxed. One cell's values scatter about the glass's. Springs kept the hot anions from pairing. So fast a quench leaves more disorder than a real glass has, and the composition may really crystallise or unmix. VASP then calculated the cells in r²SCAN+rVV10 at one k-point, without spin. A cell counts as relaxed if no force is over 0.15 eV/Å. A learned potential proposes how the ions follow a strain or a field, and directions in which it slides are pinned. That can leave one cell's modulus a fifth too high. The moduli are Voigt's averages, an upper bound. Neighbours are counted within 1.32 times the cation's usual distance to its three nearest anions, and their means are over the cations. The mean bond length averages each kind of bond's median. The formation energy is from the elements' crystals and molecules, whose runs had their own cutoff and k-meshes, with no correction. The electrons' responses are plain r²SCAN's. The spectrum is of independent electrons on a finer mesh, with the empty bands raised by HSE06's shift. Tauc's line is fitted where α is 30,000 to 200,000 per cm, and no gap is given where it ends well below the cells' lowest transitions. The index is at 633 nm, from ε∞ in a finite field, with that spectrum's dispersion.", "check_against_measurements": {"summary": "Against measurements on dense films and bulk glasses of oxides and oxynitrides, this method's mean error, and its root-mean-square error in a change, were: density 1% low and 5% (45 cases); Young's modulus 18% low and 21% (29 cases); index 1% high and 3% (34 cases); dielectric constant κ 3% low and 37% (76 cases); Tauc gap 13% low and 23% (31 cases, and 1 with no value). Over amorphous materials of all sorts, they were 1% high and 2% for 50 bond lengths, and 1% high and 13% for 53 coordination numbers. No formation energy or thermal conductivity was compared.", "properties": {"density": {"bar": "met", "least_change_taken_as_resolved": "12%"}, "Young's modulus": {"bar": "missed, with an error in a change of 21% (23% among films), against a bar of 11% and 64% for predicting no change", "least_change_taken_as_resolved": "26%"}, "refractive index": {"bar": "missed, with an error in a change of 4.1% among films, against a bar of 3.5% and 19% for predicting no change", "least_change_taken_as_resolved": "7%"}, "dielectric constant κ": {"bar": "missed, with an error in a change of 37% (45% among films), against a bar of 15% and 90% for predicting no change", "least_change_taken_as_resolved": "57%"}, "Tauc gap": {"bar": "missed, with an error in a change of 23%, against a bar of 9% and 39% for predicting no change", "least_change_taken_as_resolved": "26%"}, "mean bond length": {"bar": "missed, with an error in a change of 2.7% among films, against a bar of 2% and 22% for predicting no change", "least_change_taken_as_resolved": "4%"}, "mean coordination number": {"bar": "missed, with an error in a change of 13% (15% among films), against a bar of 10% and 69% for predicting no change", "least_change_taken_as_resolved": "17%"}}}, "caution": "Some of these results are doubtful; see the notes after them.", "atoms_in_the_cell": {"Al": 30, "B": 13, "N": 13, "O": 45}, "density_g_per_cm3": 2.817, "youngs_modulus_gpa": 122.368, "mean_coordination": 4.07, "mean_bond_length_angstrom": 1.735, "formation_energy_ev_per_atom": -2.565, "static_dielectric_constant": 7.454, "refractive_index": 1.718, "tauc_gap_ev": 5.47, "bulk_modulus_gpa": 79.518, "shear_modulus_gpa": 49.202, "electronic_dielectric_constant": 2.896, "hse06_gap_between_levels_at_gamma_ev": 4.926, "failures": [], "structure_from_the_learned_potential": {"cubic_cell_side_angstrom": 10.335, "positions_angstrom": {"Al": [[1.539, 9.542, 4.396], [6.449, 5.835, 7.918], [5.637, 3.094, 2.341], [2.929, 8.522, 1.31], [2.215, 7.742, 6.871], [10.119, 5.747, 2.649], [2.002, 5.468, 4.986], [4.408, 9.457, 7.862], [0.34, 7.133, 10.143], [3.727, 7.857, 3.968], [7.34, 6.011, 2.684], [3.572, 6.898, 9.497], [8.316, 3.2, 1.548], [3.45, 2.011, 8.389], [2.718, 0.825, 2.546], [6.316, 3.555, 9.533], [7.85, 3.336, 6.659], [0.214, 5.199, 7.086], [9.335, 8.552, 2.428], [1.372, 10.298, 7.719], [8.769, 7.798, 7.578], [8.404, 0.096, 5.73], [2.985, 3.446, 0.554], [5.305, 4.594, 5.015], [9.36, 9.824, 9.862], [1.447, 1.115, 0.218], [9.154, 4.308, 9.224], [7.462, 0.578, 3.346], [9.626, 7.388, 4.979], [4.323, 5.609, 2.718]], "B": [[7.761, 1.284, 8.184], [4.107, 4.619, 9.14], [0.854, 3.22, 2.275], [2.557, 1.434, 5.647], [6.645, 9.84, 9.505], [6.386, 8.381, 2.971], [4.289, 1.943, 3.896], [1.919, 3.431, 6.7], [9.056, 2.524, 4.161], [10.219, 1.222, 3.369], [5.72, 9.51, 5.132], [1.546, 4.849, 9.05], [5.835, 8.028, 0.73]], "N": [[4.538, 3.23, 9.272], [3.809, 5.658, 4.55], [4.879, 5.732, 8.81], [3.162, 1.311, 4.393], [9.97, 2.6, 2.939], [1.839, 2.36, 1.679], [0.277, 5.519, 9.218], [5.48, 8.574, 4.049], [7.84, 0.199, 9.101], [2.777, 5.029, 9.752], [2.872, 2.42, 6.678], [6.201, 7.306, 1.961], [9.074, 0.996, 4.25]], "O": [[9.207, 3.05, 0.072], [1.754, 6.123, 6.634], [7.102, 7.387, 7.718], [5.046, 9.545, 6.268], [8.41, 1.342, 6.944], [3.539, 7.932, 8.004], [7.224, 2.097, 2.597], [8.531, 6.993, 3.576], [6.061, 4.985, 3.355], [3.359, 7.034, 2.378], [1.218, 3.953, 5.626], [2.566, 10.266, 0.898], [7.457, 4.886, 9.083], [2.86, 9.28, 3.048], [4.504, 8.046, 0.306], [3.082, 0.258, 8.141], [2.564, 8.296, 5.246], [1.52, 0.481, 5.922], [0.454, 0.39, 9.216], [6.775, 8.805, 0.114], [6.613, 3.55, 0.901], [5.141, 2.93, 4.326], [2.031, 7.667, 10.319], [7.522, 9.242, 2.77], [10.077, 7.144, 1.509], [4.163, 4.119, 1.798], [8.429, 3.359, 4.959], [8.813, 8.822, 6.096], [9.478, 8.14, 9.237], [0.988, 4.56, 2.164], [4.557, 1.566, 2.547], [6.436, 4.594, 6.436], [0.005, 8.701, 3.96], [7.058, 2.475, 8.256], [1.479, 4.02, 7.897], [0.541, 6.16, 4.22], [9.268, 3.968, 7.467], [0.991, 0.517, 3.265], [0.897, 8.696, 7.376], [6.745, 0.163, 4.946], [9.633, 9.832, 1.244], [9.477, 6.503, 6.535], [8.583, 4.874, 2.179], [5.45, 10.178, 9.008], [2.24, 2.316, 9.6]]}}, "structure_relaxed_by_dft": {"cubic_cell_side_angstrom": 10.297, "positions_angstrom": {"Al": [[1.54, 9.512, 4.377], [6.439, 5.841, 7.889], [5.63, 3.093, 2.333], [2.916, 8.492, 1.294], [2.212, 7.7, 6.846], [10.09, 5.736, 2.643], [2.001, 5.44, 4.954], [4.39, 9.401, 7.844], [0.328, 7.113, 10.106], [3.711, 7.808, 3.948], [7.314, 5.97, 2.665], [3.562, 6.854, 9.473], [8.309, 3.183, 1.532], [3.438, 1.961, 8.382], [2.723, 0.817, 2.53], [6.274, 3.601, 9.492], [7.821, 3.335, 6.618], [0.212, 5.169, 7.044], [9.306, 8.541, 2.422], [1.342, 10.247, 7.691], [8.728, 7.781, 7.559], [8.375, 0.11, 5.711], [2.98, 3.41, 0.536], [5.289, 4.584, 4.991], [9.304, 9.803, 9.836], [1.408, 1.112, 0.225], [9.132, 4.275, 9.18], [7.434, 0.576, 3.325], [9.576, 7.364, 4.969], [4.298, 5.578, 2.692]], "B": [[7.716, 1.317, 8.162], [4.084, 4.578, 9.118], [0.869, 3.218, 2.258], [2.55, 1.412, 5.638], [6.61, 9.842, 9.482], [6.373, 8.334, 2.969], [4.298, 1.916, 3.905], [1.922, 3.404, 6.679], [9.02, 2.533, 4.128], [10.184, 1.219, 3.338], [5.691, 9.472, 5.116], [1.532, 4.823, 9.023], [5.823, 7.995, 0.725]], "N": [[4.503, 3.185, 9.28], [3.802, 5.647, 4.525], [4.897, 5.672, 8.822], [3.165, 1.286, 4.391], [9.931, 2.598, 2.901], [1.846, 2.347, 1.674], [0.268, 5.501, 9.181], [5.463, 8.526, 4.042], [7.801, 0.238, 9.084], [2.759, 5.015, 9.721], [2.868, 2.388, 6.671], [6.184, 7.264, 1.949], [9.044, 1.006, 4.234]], "O": [[9.202, 3.007, 0.056], [1.75, 6.084, 6.607], [7.048, 7.412, 7.697], [5.014, 9.524, 6.25], [8.368, 1.359, 6.918], [3.548, 7.861, 7.964], [7.213, 2.094, 2.574], [8.478, 6.952, 3.587], [6.041, 4.932, 3.323], [3.335, 6.999, 2.35], [1.231, 3.921, 5.589], [2.554, 10.233, 0.882], [7.463, 4.901, 9.043], [2.863, 9.241, 3.03], [4.491, 8.017, 0.297], [3.046, 0.219, 8.115], [2.551, 8.258, 5.224], [1.494, 0.468, 5.902], [0.429, 0.387, 9.174], [6.753, 8.809, 0.132], [6.604, 3.557, 0.89], [5.141, 2.91, 4.34], [2.017, 7.637, 10.268], [7.507, 9.205, 2.758], [10.034, 7.134, 1.507], [4.147, 4.088, 1.779], [8.385, 3.37, 4.921], [8.774, 8.795, 6.076], [9.416, 8.118, 9.218], [1.007, 4.561, 2.163], [4.566, 1.546, 2.547], [6.417, 4.609, 6.41], [10.296, 8.677, 3.952], [7.014, 2.508, 8.223], [1.469, 4.003, 7.863], [0.534, 6.142, 4.217], [9.248, 3.935, 7.426], [1.0, 0.518, 3.244], [0.884, 8.636, 7.361], [6.716, 0.169, 4.923], [9.606, 9.84, 1.251], [9.426, 6.474, 6.523], [8.573, 4.859, 2.15], [5.411, 10.171, 8.98], [2.195, 2.304, 9.55]]}}, "notes_on_the_results": {"known_limit": "Over the 6 cells of amorphous Al₇₁B₂₉ oxynitride with 23% N, 5 of the 76 B atoms have only two neighbours. The learned potential's fast quench often leaves such atoms, so boron's coordination here, and the properties that depend on it, needn't be a real glass's."}, "run_times": ["melt and quench on the learned potential PET-MAD-S 1.6 (with VASP's single points, to correct its pressure), 6 runs (101 to 103 atoms): 4,691 to 7,564 s each on 4 vCPUs (AMD EPYC, Intel Xeon).", "r²SCAN+rVV10 relaxation in VASP, 6 runs (101 to 103 atoms): 228 to 399 s each on 16 vCPUs (AMD EPYC, Intel Xeon).", "r²SCAN response to a field in VASP, 4 runs (101 to 103 atoms): 545 to 950 s each on 16 vCPUs (AMD EPYC, Intel Xeon).", "r²SCAN+rVV10 force constants in VASP, 4 runs (101 to 103 atoms): 315 to 645 s each on 16 vCPUs (AMD EPYC, Intel Xeon).", "r²SCAN+rVV10 elastic constants in VASP, 6 runs (101 to 103 atoms): 596 to 989 s each on 16 vCPUs (AMD EPYC, Intel Xeon).", "HSE06 levels in VASP, 4 runs (101 to 103 atoms): 91 to 121 s each on 16 vCPUs (AMD EPYC, Intel Xeon).", "r²SCAN optical spectrum in VASP, 4 runs (101 to 103 atoms): 445 to 607 s each on 16 vCPUs (AMD EPYC)."]}